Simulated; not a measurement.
{"formula": "C3H2F3N3S", "space_group": "P2_1/c", "property": "relaxed structure and formation energy", "method": {"name": "r²SCAN+rVV10", "program": "dft", "known_error": "On molecular and organic crystals with hydrogen in our tests, none with a Hubbard U, it put 14 formation energies 0.1 eV per atom below their measured enthalpies, and made volumes 5% too small, on average. Its competing phases and elements may have used any of our builds. Put on one zero, their energies agreed within 0.13 meV per atom in nine of ten, but about one magnetic run in fifty ended in another state."}, "notes": ["The hull is built from a list of measured and predicted phases of these elements, in the same method. Most of those were relaxed by a learned potential and then loosely by DFT, which in a few left the potential's cell as it was.", "The cohesive energy is relative to free atoms, and not to free molecules.", "An organic compound can lie far above the hull and still keep, since its bonds change only over high barriers.", "The groups are judged by their atoms' distances, and leave out bonds to metals.", "A label such as C1 counts that element's sites, in the structure's order.", "The formation energy is relative to graphite, H₂ molecules, N₂ molecules, orthorhombic S₈ and F₂ molecules.", "Our list of phases has no other structure of this formula, so none was compared.", "In a crystal of molecules, the gap in r²SCAN+rVV10 was typically 35 to 45% narrower than by G₀W₀ in our tests."], "values": {"formation_energy_eV_per_atom": -0.563, "energy_above_hull_meV_per_atom": 232, "cohesive_energy_eV_per_atom": 4.56, "band_gap_eV": 3.37, "gap_is_direct": false, "least_direct_gap_eV": 3.39, "density_g_per_cm3": 1.95, "volume_Å3_per_atom": 11.98, "magnetic_order": "none", "covalent_groups_of_non_metals_per_formula_unit": {"C3H2F3N3S": 1}, "dimensions_of_bonding": 0, "is_polar": false, "nearest_neighbours_Å": {"H–N": 1.02, "C–N": 1.29, "C–F": 1.34, "C–S": 1.73}, "neighbours": {"C1": "2 N at 1.32 and 1.33 Å (124° apart) and 1 S at 1.75 Å", "C2": "1 N at 1.29 Å, 1 C at 1.49 Å (N–C–C 122°) and 1 S at 1.73 Å", "C3": "3 F (2 at 1.34 and 1 at 1.35 Å) and 1 C at 1.49 Å", "H1 and H2": "1 N at 1.02 to 1.03 Å, facing 1 N at 1.90 to 1.92 Å (N–H···N 166 to 173°)", "N1": "2 H at 1.02 and 1.03 Å (122° apart) and 1 C at 1.32 Å", "N2 and N3": "1 C at 1.29 to 1.33 Å and 1 N at 1.35 Å (C–N–N 112 to 114°)", "S": "2 C at 1.73 and 1.75 Å (86° apart)", "F1, F2 and F3": "1 C at 1.34 to 1.35 Å"}, "lowest_mixture_of_other_formulas": [{"formula": "NH4(HF)3F", "space_group": "R3c", "share_of_atoms": 0.286, "formation_energy_eV_per_atom": -1.365, "structure_is_from": "the Materials Project"}, {"formula": "N2", "space_group": "P4_2/mnm", "share_of_atoms": 0.226, "formation_energy_eV_per_atom": -0.047, "structure_is_from": "the Materials Project"}, {"formula": "C", "share_of_atoms": 0.211}, {"formula": "CF4", "space_group": "C2/c", "share_of_atoms": 0.194, "formation_energy_eV_per_atom": -2.036, "structure_is_from": "the Materials Project"}, {"formula": "S", "share_of_atoms": 0.083}], "energy_above_that_mixture_meV_per_atom": 232}, "measured": ["The calculation began from the structure of COD 2014396 (doi:10.1107/S0108270105040126).", "Measured: volume 12.71 Å³/atom (120 K, diffraction)."], "structure": {"cell": {"a": 8.686, "b": 6.993, "c": 10.678, "beta": 117.59}, "sites": [["C", "4e", 0.1393, 0.2082, 0.4549], ["C", "4e", 0.2579, 0.007, 0.087], ["C", "4e", 0.3536, 0.6704, 0.6585], ["H", "4e", 0.0175, 0.545, 0.8844], ["H", "4e", 0.117, 0.0549, 0.2854], ["N", "4e", 0.0859, 0.0621, 0.3665], ["N", "4e", 0.101, 0.2325, 0.5611], ["N", "4e", 0.1703, 0.1063, 0.1346], ["S", "4e", 0.2665, 0.1056, 0.9419], ["F", "4e", 0.2787, 0.7413, 0.2274], ["F", "4e", 0.362, 0.7069, 0.0653], ["F", "4e", 0.4809, 0.1312, 0.7454]], "relaxed_in": "r²SCAN+rVV10", "before_relaxation": {"source": "a measured one from the Crystallography Open Database", "space_group": "P2_1/c", "cell": {"a": 9.108, "b": 6.937, "c": 10.805, "beta": 116.66}, "sites": [["C", "4e", 0.1375, 0.2106, 0.4561], ["C", "4e", 0.2567, 0.0068, 0.0873], ["C", "4e", 0.3501, 0.671, 0.6565], ["H", "4e", 0.0285, 0.5235, 0.8779], ["H", "4e", 0.1089, 0.06, 0.2988], ["N", "4e", 0.0831, 0.0658, 0.3668], ["N", "4e", 0.1037, 0.2322, 0.5628], ["N", "4e", 0.175, 0.1038, 0.1377], ["S", "4e", 0.2598, 0.105, 0.9416], ["F", "4e", 0.281, 0.7356, 0.2222], ["F", "4e", 0.3618, 0.7094, 0.0651], ["F", "4e", 0.4964, 0.1325, 0.7533]]}}, "notes_on_the_results": {"notes": ["DFT reaches this structure both by itself and after a learned potential has taken the relaxation's first steps. No distortion of lower symmetry was looked for, except any that an order of spins or orbitals brings, so the crystal may be unstable against one.", "Its volume ends 6% smaller than in the measured structure from which it began. The calculation leaves out thermal and zero-point expansion.", "The strongest bonds, judged by their lengths, form separate C₃H₂N₃SF₃ groups, and the shortest contact between those is H–N at 1.90 Å. Between atoms other than H it is N–N at 2.91 Å.", "No moments survive from a start with parallel spins.", "The band gap is indirect, from a point near k = (0, 0.3, 0) to a point near k = (0.3, 0.17, −0.22). At their nearest, the two edges' k-points lie 0.25 Å⁻¹ apart. The least direct gap lies at a point near k = (0.24, 0.24, −0.12). Here k is in the reciprocal axes of the conventional cell."]}, "run_times": {"relaxation_and_ground_state": ["The learned potential PET-MAD, first guess at the structure, which DFT may not use (48 atoms): 27 s on 4 vCPUs (AMD EPYC).", "r²SCAN+rVV10 single point, 2 runs (48 atoms, 24 k-points, spin-polarised): 10 to 16 s each on 16 vCPUs (AMD EPYC).", "r²SCAN+rVV10 relaxation, 5 runs (48 atoms): from 10 s (24 k-points, 2 steps) to 65 s (24 k-points, 19 steps) on 16 vCPUs, summing to 2.3 min.", "r²SCAN+rVV10 single point with band energies, 3 runs (48 atoms, 24 k-points): from 19 s (bands at 51 k-points) to 22 s (bands at 68 k-points) on 16 vCPUs, summing to 61 s.", "Together these used 62 vCPU-minutes."]}}